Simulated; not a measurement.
{"formula": "C28H20CuN6O8S2", "space_group": "P-1", "property": "orbital make-up of the electronic states", "method": {"name": "r²SCAN+rVV10, with Löwdin's projections of the states", "program": "our DFT code", "known_error": "In our tests on 61 crystals, our DFT code and VASP agreed within 0.05 eV on a centre and 1 point on a share nine times in ten, but another choice of orbitals often changes a share by 10 to 60% of itself, and typically moves a centre by 0.1 eV, or by 0.3 for an early metal's d and 0.7 for a metal's p."}, "notes": ["Our DFT code projects the states on free atoms' orbitals, made orthogonal by Löwdin's method, and our own script averages over energy, so counts and shares are approximate.", "A shell's centre is the mean energy of the middle 80% of its filled states, over all its element's atoms, and its marks are the means around their 10% and 90% points. Its count includes its share of the bonds, so a formally empty shell has one too.", "Energies are from the valence-band top, and states are counted down to −12 eV. A shell may have gaps between its marks, so its centre is a mean and needn't be a level. Weight in a distant band can pull a mark far out, and the centre too.", "The shares of the highest filled and the lowest empty state are means over any states that are degenerate with them. Those within 0.3 eV can differ, since a flatter band nearby can outweigh that state.", "The rest of the states lies in shells that aren't named, such as most elements' outer s, or in no orbital, as between the atoms. Most metals' empty p shells aren't projected on, so their neighbours' counts and shares take in part of that weight.", "The remaining notes are on the crystal's structure and ground state.", "Without a U, the gap in r²SCAN+rVV10 of a compound with moments on an open d shell can be several times too narrow.", "r²SCAN+rVV10 can choose the wrong magnetic order, or give one to a crystal that really has none."], "caution": "Some of these results are doubtful; see the notes after them.", "values": {"filled_shells": {"Cu 3d": {"electrons_per_atom": 9.3, "centre_eV": -2.16, "lower_mark_eV": -4.4, "upper_mark_eV": -0.8}, "C 2p": {"electrons_per_atom": 2.7, "centre_eV": -5.33, "lower_mark_eV": -9.9, "upper_mark_eV": -1.6}, "O 2p": {"electrons_per_atom": 4.5, "centre_eV": -4.03, "lower_mark_eV": -8.7, "upper_mark_eV": -1.6}, "N 2p": {"electrons_per_atom": 3.2, "centre_eV": -6.2, "lower_mark_eV": -9.9, "upper_mark_eV": -1.1}, "H 1s": {"electrons_per_atom": 0.6, "centre_eV": -6.55, "lower_mark_eV": -10.3, "upper_mark_eV": -3.8}, "S 3p": {"electrons_per_atom": 3.8, "centre_eV": -3.56, "lower_mark_eV": -7.7, "upper_mark_eV": -0.6}}, "shares_within_0.3_eV_of_the_valence_band_top_percent": {"C 2p": 42, "N 2p": 34, "Cu 3d": 8, "O 2p": 7, "S 3p": 6, "the rest": 3}, "shares_within_0.3_eV_of_the_conduction_band_bottom_percent": {"O 2p": 38, "N 2p": 24, "C 2p": 22, "Cu 3d": 12, "S 3p": 1, "the rest": 4}, "shares_of_the_highest_filled_state_percent": {"N 2p": 32, "C 2p": 25, "Cu 3d": 18, "O 2p": 16, "S 3p": 4, "the rest": 5}, "shares_of_the_lowest_empty_state_percent": {"O 2p": 41, "C 2p": 27, "N 2p": 25, "Cu 3d": 4, "the rest": 3}, "other_spins_edge_below_the_valence_band_top_eV": 0.03, "other_spins_edge_above_the_conduction_band_bottom_eV": 0.01, "top_and_bottom_have_opposite_spins": true}, "structure": {"cell": {"a": 7.233, "b": 9.105, "c": 11.326, "alpha": 89.1, "beta": 74.47, "gamma": 76.21}, "sites": [["Cu", "1a", 0, 0, 0], ["C", "2i", 0.0554, 0.7677, 0.5682], ["C", "2i", 0.0484, 0.6936, 0.8902], ["C", "2i", 0.0448, 0.4623, 0.7862], ["C", "2i", 0.0504, 0.4148, 0.1314], ["C", "2i", 0.0683, 0.8502, 0.3277], ["C", "2i", 0.0776, 0.895, 0.1989], ["C", "2i", 0.1133, 0.1236, 0.5842], ["C", "2i", 0.1151, 0.1663, 0.466], ["C", "2i", 0.235, 0.7396, 0.4786], ["C", "2i", 0.2414, 0.78, 0.359], ["C", "2i", 0.2433, 0.4466, 0.725], ["C", "2i", 0.2478, 0.6761, 0.8292], ["C", "2i", 0.2523, 0.2061, 0.9837], ["C", "2i", 0.3435, 0.5524, 0.7471], ["O", "2i", 0.0804, 0.0233, 0.8197], ["O", "2i", 0.2343, 0.8503, 0.1155], ["O", "2i", 0.3046, 0.1294, 0.2645], ["O", "2i", 0.4555, 0.1215, 0.4068], ["N", "2i", 0.07, 0.1893, 0.0275], ["N", "2i", 0.3051, 0.1373, 0.3726], ["N", "2i", 0.3948, 0.1127, 0.9007], ["H", "2i", 0.0343, 0.6188, 0.2301], ["H", "2i", 0.0469, 0.7398, 0.6623], ["H", "2i", 0.2484, 0.0684, 0.607], ["H", "2i", 0.319, 0.3509, 0.66], ["H", "2i", 0.3262, 0.7577, 0.8459], ["H", "2i", 0.3694, 0.6879, 0.5036], ["H", "2i", 0.3809, 0.7584, 0.2884], ["H", "2i", 0.3633, 0.0272, 0.8604], ["H", "2i", 0.4988, 0.5383, 0.6997], ["H", "2i", 0.4615, 0.8808, 0.1146], ["S", "2i", 0.2951, 0.3678, 0.0424]], "relaxed_in": "r²SCAN+rVV10", "starting_structure": "a measured one from the Crystallography Open Database"}, "ground_state": {"method": "r²SCAN+rVV10", "program": "our DFT code", "energy_above_hull_meV_per_atom": 314, "magnetic_order": "ferromagnetic", "kind_of_order_is_decided_in_this_method": false}, "notes_on_the_results": {"notes": ["What a shell has below the lowest energy that is counted, as in the 2s bands of N, O and F, is left out, so its count can be short. That limit may run through a band here, so the marks and centres of H 1s may depend on it.", "The remaining notes are on the crystal's structure and ground state.", "Its volume ends 5% smaller than in the measured structure from which it began. The calculation leaves out thermal and zero-point expansion.", "The magnetic order is undecided, since the lowest states are too close to rank with confidence. The spins lie 7.2 Å or more apart and hardly couple, so they would be paramagnetic at all but the lowest temperatures."]}, "run_times": {"this_property": ["Our DFT code, r²SCAN+rVV10 single point with density of states (65 atoms, 36 k-points, 280-point k-mesh for the density of states, spin-polarised): 9.2 min on 16 vCPUs (Intel Xeon)."]}}